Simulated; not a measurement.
{"formula": "Mn3Sn", "space_group": "P6_3/mmc", "property": "dilute substitutional solute", "of": {"solute": "Al"}, "method": {"name": "r²SCAN supercell, relaxed in a fixed cell and corrected for its strain", "program": "dft", "known_error": "In pure non-magnetic metals, plain r²SCAN missed 22 measured heats of solution by 0.13 eV on average and up to 0.5, 32 changes of volume by 0.6 Å³ and up to 3.8, with transition metals' the worst, and 18 bindings with a vacancy by 0.07 eV and up to 0.2, and all three heats at saturation were 0.3 to 0.7 eV too high; no compound was checked; no magnet was checked in this functional."}, "notes": ["One atom of Al took the place of one of Sn or Mn in an antiferromagnetic supercell of 64 atoms that repeats every 10.9 Å, and the atoms were relaxed in the fixed cell. Each of six unlike sites was calculated.", "No site between the atoms was calculated. Each relaxation kept its starting symmetry, so a lower form with less would have been missed. Zero-point motion and the entropy of vibrations are left out.", "The values leave out spin–orbit coupling.", "The remaining notes are on the crystal's structure and ground state.", "A real form can lie above another if it is made at high pressure or temperature. DFT can also misrank two forms, as r²SCAN puts rutile above anatase, and hcp Co above bcc.", "r²SCAN can give a metal moments that are too large, or that the real one lacks, and can choose the wrong order.", "r²SCAN's large moments on Mn made several metals' volumes over 5% too large in our tests."], "caution": "The crystal's structure or ground state is in some doubt; see the notes after the results.", "structure": {"cell": {"a": 5.744, "c": 4.621}, "sites": [["Mn", "6h", 0.8381, 0.6762, 0.25], ["Sn", "2c", "1/3", "2/3", 0.25]], "relaxed_in": "r²SCAN", "starting_structure": "a measured one from the Crystallography Open Database"}, "values": {"replaces": "Sn", "heat_of_solution_from_its_element_eV": -0.43, "chemical_potential_of_the_replaced_atom_for_that_heat_from_its_element_eV": -0.16, "heat_of_solution_at_saturation_eV": 0.32, "change_of_volume_Å3_per_solute_atom": -7.8}, "ground_state": {"method": "r²SCAN", "program": "dft", "energy_above_hull_meV_per_atom": 17, "magnetic_order": "antiferromagnetic"}, "notes_on_the_results": {"notes": ["Its heat of solution on Sn is −0.43 eV, counted from fcc Al (space group Fm-3m), so dissolving it gives off heat. That is for the growth of the host that favours the solute most, with a chemical potential, counted from the element at 0 K, of −0.16 eV for Sn, in equilibrium with elemental Mn. It would be −0.42 eV on Sn, −0.04 eV on Mn, −0.04 eV on Mn, −0.04 eV on Mn and 0.01 eV on Mn, in the growth that favours each. At saturation the heat on Sn is 0.32 eV, with chemical potentials, counted from the elements at 0 K, of −0.74 eV for Al and −0.15 eV for Sn, in equilibrium with solid Mn₃Al from our own calculations. The higher that is, the less dissolves.", "Relaxing moves the nearest atoms: 12 Mn by 0.06 Å inwards on average. By the cell's stress and the host's bulk modulus, each atom of Al would shrink the crystal by 7.8 Å³, or 47% of a mean atom's volume. The Al has next to no moment.", "The remaining notes are on the crystal's structure and ground state.", "The crystal lies 17 meV per atom above another structure of this formula, one built by analogy with a form of Ni₃Sn, in space group Pm-3m.", "A non-collinear magnetic order, of which none was calculated, is likely to be lower.", "In its magnetic order, a distortion strains the crystal by up to 0.4% and shifts atoms by up to 0.04 Å, which is averaged out in the structure that is given."]}, "run_times": {"this_property": ["Choice of a supercell: 2 s on 16 vCPUs (Intel Xeon).", "r²SCAN single point, 9 runs (spin-polarised): from 65 s (16 atoms, 756 k-points) to 11 min (64 atoms, 189 k-points) on 16 vCPUs (AMD EPYC), summing to 53 min.", "r²SCAN relaxation in a fixed cell, 12 runs (64 atoms, 16 k-points, spin-polarised): from 86 s (4 steps) to 2.5 min (5 steps) on 16 vCPUs (AMD EPYC), summing to 23 min.", "Together these used 20 vCPU-hours.", "Its runs, timed or not, include those on the perfect crystal, but not any shared ones behind its elements' energies and its competing phases."]}}